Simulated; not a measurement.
{"formula": "ScMgIr", "space_group": "I4mm", "property": "orbital make-up of the electronic states", "method": {"name": "r²SCAN, with Löwdin's projections of the states", "program": "our DFT code", "known_error": "In our tests on 61 crystals, our DFT code and VASP agreed within 0.05 eV on a centre and 1 point on a share nine times in ten, but another choice of orbitals often changes a share by 10 to 60% of itself, and typically moves a centre by 0.1 eV, or by 0.3 for an early metal's d and 0.7 for a metal's p."}, "notes": ["Our DFT code projects the states on free atoms' orbitals, made orthogonal by Löwdin's method, and our own script averages over energy, so counts and shares are approximate.", "A shell's centre is the mean energy of the middle 80% of its filled states, over all its element's atoms, and its marks are the means around their 10% and 90% points. Its count includes its share of the bonds, so a formally empty shell has one too.", "Energies are from the Fermi level, and states are counted down to −12 eV, or −17 for Sc 3d. A shell may have gaps between its marks, so its centre is a mean and needn't be a level. Weight in a distant band can pull a mark far out, and the centre too.", "Densities of states are of both spins, and are converged to about 5%, except beside narrow peaks and in dips. Those at the Fermi level are averaged over about 0.1 eV, so beside a steep edge they take in its tail.", "The rest of the states lies in shells that aren't named, such as most elements' outer s, or in no orbital, as between the atoms. Most metals' empty p shells aren't projected on, so their neighbours' counts and shares take in part of that weight.", "The d shell of Sc is wide enough to take in part of the neighbours' states, so its weight in the filled states and at the Fermi level can be too high.", "These states are calculated without spin–orbit coupling, which would split Ir 5d."], "caution": "The crystal's structure or ground state is in some doubt; see the notes after the results.", "values": {"filled_shells": {"Sc 3d": {"electrons_per_atom": 2.0, "centre_eV": -2.33, "lower_mark_eV": -4.3, "upper_mark_eV": -0.4}, "Ir 5d": {"electrons_per_atom": 8.3, "centre_eV": -2.99, "lower_mark_eV": -4.3, "upper_mark_eV": -1.8}}, "states_at_the_fermi_level_per_eV_per_atom": 0.067, "mean_states_per_eV_per_atom_in_ranges_from_the_fermi_level": {"−1.5 to 0 eV": 0.4, "−0.3 to 0 eV": 0.21, "0 to 0.3 eV": 0.16, "0 to 1.5 eV": 0.72}, "shares_at_the_fermi_level_percent": {"Sc 3d": 47, "Ir 5d": 24, "the rest": 29}, "states_at_the_fermi_level_per_eV_per_atom_of_its_element": {"Sc 3d": 0.095, "Ir 5d": 0.049}}, "structure": {"cell": {"a": 3.202, "c": 10.788}, "sites": [["Sc", "2a", 0, 0, 0], ["Mg", "2a", 0, 0, 0.2796], ["Ir", "2a", 0, 0, 0.6348]], "relaxed_in": "r²SCAN", "starting_structure": "a calculated one from the Alexandria database"}, "ground_state": {"method": "r²SCAN", "program": "our DFT code", "energy_above_hull_meV_per_atom": 116, "magnetic_order": "none"}, "notes_on_the_results": {"notes": ["Within 1.5 eV of the Fermi level the density of states, per eV and atom and averaged over about 0.1 eV, is highest (1.07) at +1.25 eV. Within 1.5 eV of the Fermi level it is lowest (0.052) at +0.05 eV.", "The remaining notes are on the crystal's structure and ground state.", "The ground state's bands, in r²SCAN, touch or overlap only slightly, and that functional can close a real gap."]}, "run_times": {"this_property": ["Our DFT code, r²SCAN single point with density of states (3 atoms, 12×12×12 k-mesh, 21×21×21 k-mesh for the density of states): 62 s on 4 vCPUs (Intel Xeon)."]}}